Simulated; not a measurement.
{"step": "CH3CH(CH3)NH2* → CH3CH(CH3)NH* + H*", "face": "CoSi₂(110)", "about": "Part of a network of reactions for the thermal atomic layer deposition of CoSi2 on itself. The slab was cut from the crystal at rev-vdW-DF2's lattice (a = 5.349 Å), and is 7.6 Å thick, with its lowest 60% of atoms held and Co and Si outermost. In rev-vdW-DF2 its surface energy is 16% above that of the lowest face that was tried, (111), at chemical potentials midway between those of the film's equilibria with its two neighbouring solids. In rev-vdW-DF2's tests of this slab with Cl, CO and an adatom, a finer k-mesh than the energies' moved an energy of adsorption by up to 0.03 eV (1.8%), a wider cell (where the site was the same) by 0.02 eV (1.3%), and more held layers by 0.03 eV (1.8%), where the percentages are of those energies' mean size.", "method": "Plane-wave PAW DFT in our DFT code. rev-vdW-DF2 made the structures and vibrations, from starts that learned potentials proposed, and r²SCAN+rVV10, optB88-vdW and RPBE are single points on those structures. optB88-vdW is close kin to rev-vdW-DF2, so their agreement shows little, and RPBE has no dispersion, so it binds large fragments too weakly. A star marks what is adsorbed. Each fragment is alone in its cell on a clean face, where a film that grows is crowded and rough. Energies are electronic, with no zero-point energy unless they say so. The slab is Co30Si60, with its lowest 54 atoms held, in a cell of 1.21 nm² by 25 Å, with a dipole correction. Its k-mesh is 2×2 shifted for structures and 3×3 shifted for energies, which are extrapolated from a Gaussian smearing of 0.2 eV. Each energy had a search for lower electronic states. rev-vdW-DF2's also tested for a magnet, and the other methods have spin only where it found one. Wavenumbers are with the slab held still, so by the reduced mass the stretch of a bond to one of its atoms is too low, by up to about half where that atom is much the lighter. Reactants and products are each at their lowest found, and apart, from runs that aren't among those timed here. Free molecules and solids were relaxed in rev-vdW-DF2 too, in cells and meshes of their own, and each method has one cutoff for them and the slab. Atoms count as bonded within 1.22 times the sum of their covalent radii plus 0.1 Å, and hollows of different stacking aren't told apart.", "search": "The learned potential PET-MAD began 18 scans and 40 guesses with the bonds half made, and refined the lowest, which it also tried at 24 other places. Another learned potential climbed from 32 copies of the lowest tops. DFT tried 3 of the lowest paths, and a lower one may exist. Moves between sites and conformers are taken to be faster than the step. One calculator jumped between all these structures, which is the likely cause of any warning on its trajectory's energy.", "known_errors": ["Against 15 barriers of small molecules on Ru, Rh, Ir and NiAl, derived from measurements (three are those of functionals that match molecular beams, one of them RPBE), the mean absolute error was 0.41 eV (46% of the mean size) in rev-vdW-DF2, 0.50 (55%) in r²SCAN+rVV10, 0.35 (39%) in optB88-vdW and 0.16 (18%) in RPBE. On average rev-vdW-DF2 put the 7 from the gas 0.56 eV (77%) too low, the 5 splittings on the surface 0.29 eV (31%) too low and the 3 recombinations 0.28 eV (22%) too high. In rev-vdW-DF2, 29 differences between them of over 0.2 eV (0.87 on average) were 58% off, and 86% had the right sign. So rev-vdW-DF2 missed our pass mark (0.2 eV and 25%, with differences under 50% off and 85% right in sign). RPBE met it. Trends between faces are barely tested. No measured case had a halogen, a precursor or a large ligand, or was on Mo or a silicide.", "A random 162 steps were searched again on PET-MAD alone, about three times as hard and from another seed. In rev-vdW-DF2 its top was over 0.1 eV lower (about 14% of a typical barrier) in 24, and that much higher in 11. Only 10 of the lower ones were converged saddles that lead to the products, and those were at most 0.5 eV lower.", "As a test of the program alone, VASP made r²SCAN+rVV10 single points on the same structures for 1099 steps of smaller fragments without spin. Its barriers differed from our DFT code's by a mean 0.004 eV (0.6% of their mean size), and by at most 0.03."], "outcome": "The top is a saddle that was converged on DFT's forces, with a negative curvature along its mode. DFT relaxations from its two sides gave the structures before and after it. Those could stop at 0.05 eV/Å, so either may be a shelf and no true minimum.", "top_above_the_reactants_eV": {"rev-vdW-DF2": 0.85, "r²SCAN+rVV10": 0.76, "optB88-vdW": 0.92, "RPBE": 1.06, "range": "0.30 eV, 33% of their mean size (0.16 eV without RPBE)"}, "top_above_the_free_molecule_eV": {"rev-vdW-DF2": -0.44, "r²SCAN+rVV10": -0.65, "optB88-vdW": -0.42, "RPBE": 0.5, "range": "1.15 eV, 229% of their mean size (0.23 eV without RPBE)", "signs": "differ, but only by RPBE's"}, "reaction_energy_eV": {"rev-vdW-DF2": -0.41, "r²SCAN+rVV10": -0.56, "optB88-vdW": -0.39, "RPBE": -0.11, "range": "0.45 eV, 122% of their mean size (0.17 eV without RPBE)", "signs": "agree"}, "rates": {"about": "By transition-state theory, at kT/h over the highest in free energy of the top and the two sides, with no tunnelling, diffusion or count of equivalent paths. Where two fragments meet, a constant is per site, and is to be multiplied by both coverages. The adsorbate's atoms vibrate harmonically on a rigid slab, with imaginary modes and those under 50 cm⁻¹ raised to that, which understates the entropy of what is loosely bound.", "°C": [200, 300, 400], "forward": {"rev-vdW-DF2_zero_point_change_to_the_top_eV": -0.19, "rev-vdW-DF2_prefactor_over_the_top_at_300_°C_per_s": "4.1e+12", "log10_rate_constant_per_s": {"rev-vdW-DF2": [5.6, 6.8, 7.7], "r²SCAN+rVV10": [6.4, 7.6, 8.4], "optB88-vdW": [4.7, 6.2, 7.2], "RPBE": [3.3, 4.9, 6.1], "range": [3.1, 2.7, 2.3], "range_without_RPBE": [1.7, 1.4, 1.2]}}, "backward": {"rev-vdW-DF2_zero_point_change_to_the_top_eV": -0.04, "rev-vdW-DF2_prefactor_over_the_top_at_300_°C_per_s": "1.7e+13", "log10_rate_constant_per_s": {"rev-vdW-DF2": [0.2, 2.5, 4.2], "r²SCAN+rVV10": [-0.6, 1.9, 3.6], "optB88-vdW": [-0.4, 2.0, 3.7], "RPBE": [1.1, 3.2, 4.8], "range": [1.7, 1.3, 1.2], "range_without_RPBE": [0.8, 0.6, 0.6]}}, "from_the_gas": {"about": "Of an ideal gas that is trapped at every collision, and then either leaves or takes this step, on 15 sites a nm².", "collisions_per_site_and_s_at_10_Pa": [11000.0, 9500.0, 8800.0], "log10_chance_per_collision": {"rev-vdW-DF2": [0.0, -0.2, -0.5], "r²SCAN+rVV10": [0.0, 0.0, 0.0], "optB88-vdW": [0.0, -0.2, -0.5], "RPBE": [-8.8, -8.0, -7.3], "range": [8.8, 8.0, 7.3], "range_without_RPBE": [0.0, 0.2, 0.5]}}}, "in_rev-vdW-DF2": {"apart": {"CH3CH(CH3)NH2*": "N to 1 Co", "CH3CH(CH3)NH*": "N to 2 Si", "H*": "H to 1 Co and 1 Si"}, "along_the_path": {"before": {"eV_against_the_top_on_the_structures_mesh": -0.63, "parting_N11–H12_Å": 1.03, "bonded": "N to 1 Si"}, "top": {"eV_against_the_top_on_the_structures_mesh": 0.0, "parting_N11–H12_Å": 1.34, "bonded": "N to 1 Co and 1 Si; H to 1 Co"}, "after": {"eV_against_the_top_on_the_structures_mesh": -0.73, "parting_N11–H12_Å": 2.18, "bonded": "N to 1 Co and 1 Si; H to 1 Co and 1 Si"}}, "at_the_top": {"bonds_to_the_slab_Å": {"N11–Si(s)": [1.9], "N11–Co(s)": [2.28], "H12–Co(s)": [1.67]}, "own_bonds_Å": {"C1–C5": 1.52, "C5–C7": 1.52, "C5–N11": 1.5, "N11–H12": 1.34}, "bader_charge_e": -0.35, "bader_charges_e": {"C1": 0.02, "C5": 0.31, "C7": 0.02, "N11": -1.24}, "work_function_eV": {"clean": 5.09, "with_it": 4.27}, "d_band_centre_of_the_bonded_atoms_when_clean_eV": -1.17, "largest_move_of_a_slab_atom_Å": 0.21, "wavenumbers_cm-1": "1153i 41 48 69 166 195 239 249 324 392 444 583 711 814 908 910 933 1039 1107 1129 1140 1254 1308 1349 1354 1374 1429 1434 1447 1452 1516 2930 2935 2945 3000 3004 3017 3022 3143", "structure_Å": "C1 0.00 0.00 3.43; H2 0.47 -0.21 4.40; H3 -1.09 0.11 3.59; H4 0.17 -0.87 2.77; C5 0.59 1.27 2.83; H6 1.67 1.12 2.64; C7 0.39 2.50 3.72; H8 0.85 3.39 3.26; H9 -0.68 2.70 3.88; H10 0.87 2.33 4.69; N11 -0.02 1.51 1.49; H12 -0.17 2.81 1.18; H13 -1.06 1.42 1.55; Co(s) 1.03 2.90 0.02; Si(s) 0.55 0.57 -0.06"}}, "notes": ["No barrier was sought between the gas and its adsorbed state."], "run_times": ["a search for a fragment's poses with the learned potential PET-MAD (103 atoms): 1,123 s on 16 vCPUs (Intel Xeon).", "a search for a step's saddles with the learned potential PET-MAD (103 atoms): 645 s on 16 vCPUs (AMD EPYC).", "rev-vdW-DF2 search for a saddle and its ends in our DFT code, with the learned potential PET-MAD choosing the steps, 2 runs (103 atoms): 634 to 1,125 s each on 16 vCPUs (Intel Xeon).", "rev-vdW-DF2 relaxation of a slab in our DFT code (90 atoms): 25 s on 16 vCPUs (AMD EPYC).", "rev-vdW-DF2 single point on a slab in our DFT code, with a search for lower electronic states, 3 runs (90 to 103 atoms): 59 to 470 s each on 16 vCPUs (AMD EPYC, Intel Xeon).", "r²SCAN+rVV10 single point on a slab in our DFT code, with a search for lower electronic states, 2 runs (90 to 103 atoms): 132 to 280 s each on 16 vCPUs (AMD EPYC).", "optB88-vdW single point on a slab in our DFT code, with a search for lower electronic states, 2 runs (90 to 103 atoms): 72 to 154 s each on 16 vCPUs (Intel Xeon).", "RPBE single point on a slab in our DFT code, with a search for lower electronic states, 2 runs (90 to 103 atoms): 38 to 61 s each on 16 vCPUs (AMD EPYC, Intel Xeon).", "searches for saddles and their ends with a learned potential, and not DFT (103 atoms): 19 s on one shared H100.", "rev-vdW-DF2 force constants of an adsorbate by finite differences in our DFT code, 3 runs (103 atoms): 429 to 682 s each on 16 vCPUs (AMD EPYC, Intel Xeon)."]}